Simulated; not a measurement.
{"formula": "HfTaRu2", "space_group": "Fm-3m", "property": "relaxed structure and formation energy", "method": {"name": "r²SCAN", "program": "our DFT code", "known_error": "On alloys and other crystals with few anions or none in our tests, it missed measured formation enthalpies by 0.05 eV per atom and volumes by 1.5% on average. Its competing phases and elements may have used any of our builds. Put on one zero, their energies agreed within 0.13 meV per atom in nine of ten, but about one magnetic run in fifty ended in another state."}, "notes": ["A learned potential took the relaxation's first steps, and DFT finished it. No distortion of lower symmetry was looked for, except any that an order of spins or orbitals brings, so the crystal may be unstable against one.", "The values with spin–orbit coupling rest on a further run, with no atom moved and the spins started along c. All the others leave it out. In our tests on six compounds, our DFT code and VASP differed by 0.01 eV per atom on average in the coupling's effect on the formation energy.", "The hull is built from a list of measured and predicted phases of these elements, in the same method. Most of those were relaxed by a learned potential and then loosely by DFT, which in a few left the potential's cell as it was.", "In our tests the cohesive energies of 22 transition metals missed by 0.4 eV per atom on average, and a compound carries its elements' errors in proportion.", "The states at the Fermi level are averaged over about 0.1 eV.", "The formation energy is relative to hcp Hf, bcc Ta and hcp Ru.", "Our list of phases has no other structure of this formula, so none was compared.", "The relaxed crystal is itself among the listed phases, one from the Materials Project."], "caution": "Some of these results are doubtful; see the notes after them.", "values": {"formation_energy_eV_per_atom": -0.59, "energy_above_hull_meV_per_atom": 56, "cohesive_energy_eV_per_atom": 7.32, "band_gap_eV": 0.0, "states_at_fermi_level_per_eV_per_atom": 0.76, "unenhanced_sommerfeld_coefficient_mJ_per_K2_per_mol_of_atoms": 1.79, "density_g_per_cm3": 14.37, "volume_Å3_per_atom": 16.23, "magnetic_order": "ferromagnetic", "kind_of_order_is_decided_in_this_method": false, "net_moment_μB_per_formula_unit": 0.31, "formation_energy_with_spin_orbit_eV_per_atom": -0.602, "band_gap_with_spin_orbit_eV": 0.0, "states_at_fermi_level_with_spin_orbit_per_eV_per_atom": 0.74, "dimensions_of_bonding": 3, "is_polar": false, "nearest_neighbours_Å": {"Hf–Ru": 2.76, "Ta–Ru": 2.76}, "neighbours": {"Hf": "8 Ru at 2.76 Å and 6 Ta at 3.19 Å", "Ta": "8 Ru at 2.76 Å and 6 Hf at 3.19 Å", "Ru": "4 Hf at 2.76 Å, 4 Ta at 2.76 Å and 6 Ru at 3.19 Å"}, "lowest_mixture_of_other_formulas": [{"formula": "HfRu", "space_group": "Pm-3m", "share_of_atoms": 0.5, "formation_energy_eV_per_atom": -0.864, "structure_is_from": "the Materials Project"}, {"formula": "TaRu", "space_group": "P2/m", "share_of_atoms": 0.5, "formation_energy_eV_per_atom": -0.429, "structure_is_from": "our own calculations"}], "energy_above_that_mixture_meV_per_atom": 56}, "structure": {"cell": {"a": 6.38}, "sites": [["Hf", "4a", 0, 0, 0], ["Ta", "4b", 0.5, 0.5, 0.5], ["Ru", "8c", 0.25, 0.25, 0.25]], "relaxed_in": "r²SCAN", "before_relaxation": {"source": "a calculated one from the Alexandria database", "space_group": "Fm-3m", "cell": {"a": 6.415}, "sites": [["Hf", "4a", 0, 0, 0], ["Ta", "4b", 0.5, 0.5, 0.5], ["Ru", "8c", 0.25, 0.25, 0.25]]}}, "notes_on_the_results": {"notes": ["The magnetic order is undecided, since the lowest states are too close to rank with confidence. DFT often gives a metal weak moments that the real one lacks, so this one's may not be real."]}, "run_times": {"relaxation_and_ground_state": ["The learned potential PET-MAD, first guess at the structure, which DFT may not use (4 atoms): 11 s on 4 vCPUs (AMD EPYC).", "Our DFT code, r²SCAN single point, 10 runs: from 5 s (4 atoms, 8×8×8 k-mesh, light settings) to 38 s (8 atoms, 256 k-points, spin-polarised, light settings) on 4 vCPUs (AMD EPYC), summing to 2.4 min.", "Our DFT code, r²SCAN relaxation, 4 runs (4 atoms): from 13 s (8×8×8 k-mesh, spin-polarised, 5 steps) to 21 s (15×15×15 k-mesh, 5 steps) on 4 vCPUs (AMD EPYC), summing to 64 s.", "Our DFT code, r²SCAN relaxation, 2 runs (4 atoms, 15×15×15 k-mesh, spin-polarised): 10 s (2 steps) and 15 s (4 steps) on 16 vCPUs (AMD EPYC).", "Our DFT code, r²SCAN single point with band energies (4 atoms, 15×15×15 k-mesh, bands at 132 k-points, spin-polarised): 30 s on 4 vCPUs (AMD EPYC).", "Our DFT code, r²SCAN single point with density of states (4 atoms, 13×13×13 k-mesh, spin-polarised): 14 s on 4 vCPUs (AMD EPYC).", "Our DFT code, r²SCAN+SOC single point with density of states (4 atoms, 13×13×13 k-mesh): 27 s on 16 vCPUs (AMD EPYC).", "Together these used 31 vCPU-minutes."]}}